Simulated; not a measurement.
{"formula": "KInS2", "space_group": "C2/c", "property": "the gap and the moments in a hybrid functional", "method": {"name": "a hybrid functional, starting from the crystal as relaxed in r²SCAN+rVV10", "program": "dft", "settings": {"hybrid": "r2SCAN0"}, "run_in": "r²SCAN0", "as_run": ["The DFT code calculated the crystal as relaxed in r²SCAN+rVV10, with no atom moved, in r²SCAN0, which has 25% exact exchange at every range, with the rest of exchange and correlation from r²SCAN."], "in_general": "Bands and any moments are made self-consistent in the hybrid from the ground state's magnetic order, with atoms held and without spin–orbit coupling. The less a crystal screens, the more exact exchange it needs. In our tests against 125 nonmagnetic solids' measured gaps, HSE06 was mostly nearer where PBE0 gave under 5 eV, which averaged 0.5 too wide. PBE0 was nearer above. Beyond 6.5 eV both fell short. The DFT code gives the levels and the moments, and our own scripts find the band edges among them."}, "notes": ["The DFT code calculated the crystal as relaxed in r²SCAN+rVV10, with no atom moved, in r²SCAN0, which has 25% exact exchange at every range, with the rest of exchange and correlation from r²SCAN."], "values": {"band_gap_by_r²SCAN0_in_eV": 4.22}, "structure": {"cell": {"a": 10.991, "b": 10.99, "c": 14.999, "beta": 101.72}, "sites": [["K", "8f", 0.0412, 0.1966, 0.3819], ["K", "8f", 0.2089, 0.4506, 0.1195], ["In", "8f", 0.0992, 0.1827, 0.6549], ["In", "8f", 0.1497, 0.4309, 0.8479], ["S", "4e", 0, 0.4336, 0.25], ["S", "4e", 0, 0.9536, 0.25], ["S", "8f", 0.0443, 0.3146, 0.9494], ["S", "8f", 0.2008, 0.0627, 0.5522], ["S", "8f", 0.2387, 0.1959, 0.2447]], "relaxed_in": "r²SCAN+rVV10", "starting_structure": "a measured one from the Crystallography Open Database"}, "notes_on_the_results": {"notes": ["Band gap (r²SCAN0): 4.22 eV, direct, at Γ. r²SCAN+rVV10's own gap is 2.66 eV, and direct."]}, "run_times": {"this_calculation": ["r²SCAN0 single point with band energies (32 atoms, 12 k-points, bands at 3 k-points): 60 s on 32 vCPUs (Intel Xeon)."]}}